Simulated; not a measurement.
{"material": "amorphous Co₈₇B₁₃", "nominal_atomic_percent": {"B": 13.0, "Co": 87.0}, "how_its_cells_were_made": "The learned potential PET-OMat-S 1.0 cooled 4 melts of about 100 atoms (starting temperature 2500 to 2600 K) at 70 to 72 K/ps, with its pressure corrected to DFT's, to 45% of their starting temperature, and then to 300 K in a few ps. VASP, in r²SCAN at one k-point, with collinear spin from a ferromagnetic start, then relaxed each glass's atoms and volume at 0 K. So fast a quench leaves more disorder than a real glass has, and the composition may really crystallise or unmix.", "cell": "Number 3 of 4. One cell's values scatter about the glass's.", "atoms_in_the_cell": {"B": 13, "Co": 87}, "structure": {"method": "A learned potential's quench, relaxed in r²SCAN by VASP.", "cubic_cell_side_angstrom": 10.066, "positions_angstrom": {"B": [[9.89, 9.81, 8.39], [5.31, 7.17, 0.24], [4.91, 9.99, 9.66], [0.26, 5.54, 1.73], [6.52, 4.56, 9.39], [6.36, 6.33, 6.28], [5.33, 8.93, 4.9], [8.23, 7.95, 3.23], [2.36, 8.0, 9.93], [1.63, 7.58, 3.88], [7.54, 3.9, 3.3], [6.81, 0.88, 3.25], [3.78, 2.32, 3.05]], "Co": [[6.41, 0.52, 1.25], [8.62, 0.65, 9.89], [2.43, 4.35, 6.54], [1.23, 0.32, 6.52], [1.27, 4.27, 4.52], [2.56, 0.45, 2.5], [0.66, 2.62, 6.14], [7.18, 7.54, 7.69], [0.67, 9.32, 0.36], [5.64, 9.38, 7.5], [7.44, 4.43, 1.34], [9.35, 4.83, 10.04], [4.77, 0.57, 3.5], [0.82, 6.2, 6.23], [8.27, 9.14, 1.46], [9.48, 1.76, 7.94], [1.7, 2.97, 2.6], [2.25, 2.18, 0.51], [0.05, 6.12, 3.75], [3.62, 8.44, 3.87], [6.69, 4.44, 5.27], [6.54, 8.74, 9.78], [7.92, 3.09, 9.15], [2.94, 9.87, 0.18], [1.44, 0.88, 8.83], [5.27, 6.08, 8.39], [5.74, 2.96, 0.29], [9.73, 8.11, 4.79], [5.17, 1.44, 6.93], [5.71, 4.9, 3.04], [2.08, 8.23, 5.92], [7.48, 2.46, 6.74], [5.1, 2.66, 5.01], [6.41, 1.2, 8.94], [8.54, 6.22, 5.96], [1.36, 3.18, 8.48], [1.34, 5.48, 8.54], [4.6, 7.69, 6.37], [9.96, 2.56, 0.35], [5.29, 5.27, 0.69], [0.07, 1.94, 4.02], [7.77, 2.26, 4.37], [1.57, 4.42, 0.6], [4.65, 5.1, 6.28], [3.03, 6.49, 7.53], [7.88, 9.92, 7.66], [8.9, 8.26, 9.43], [7.77, 5.97, 3.69], [6.53, 0.46, 5.31], [6.5, 7.06, 1.9], [7.37, 8.29, 5.43], [9.05, 4.11, 5.06], [0.75, 6.87, 0.3], [8.15, 2.01, 1.9], [4.67, 8.85, 1.49], [7.32, 4.99, 7.59], [0.21, 0.82, 1.96], [2.36, 8.11, 1.88], [5.55, 6.8, 4.42], [9.06, 0.56, 5.82], [3.74, 0.07, 5.57], [0.16, 8.34, 2.51], [5.91, 2.64, 2.66], [6.41, 8.93, 3.23], [2.51, 1.9, 4.63], [9.32, 6.37, 8.23], [8.77, 6.69, 1.57], [4.18, 6.56, 2.47], [3.52, 4.13, 9.07], [8.62, 10.03, 3.63], [1.18, 9.81, 4.21], [2.91, 2.1, 6.96], [5.5, 3.48, 7.89], [7.33, 6.38, 9.75], [9.49, 8.36, 6.96], [4.31, 1.4, 1.29], [2.08, 5.7, 2.55], [4.01, 1.74, 9.02], [3.76, 3.84, 1.61], [9.52, 3.95, 2.59], [9.49, 4.14, 7.44], [1.34, 8.26, 8.25], [3.61, 4.2, 4.0], [4.15, 8.13, 9.02], [2.99, 6.27, 4.88], [3.29, 9.84, 7.77], [3.21, 6.22, 0.22]]}}, "density": {"method": "The volume that VASP's r²SCAN gave after the learned potential's quench.", "known_error": "Against 31 measured amorphous metals it was 3% high on average, and its root-mean-square error in a change was 9%.", "g_per_cm3": 8.58}}